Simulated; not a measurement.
{"film": "amorphous Ga₂O₃", "defect": "an oxygen vacancy", "method": "Plane-wave PAW DFT in VASP 6.6.1, with the potentials In_d, Ga_d_GW, Zn, O and H, at 450 eV, in a periodic amorphous cell of about 72 metal atoms, made self-consistent at the one k-point (¼, ¼, ¼). Each run begins with a rough one in PBEsol, which in a charged cell gives a BRMIX warning, as it starts from neutral atoms. Every run is a single point at a structure that r²SCAN relaxed in our DFT code, in a cell that a learned potential had quenched. A defect's structure is a minimum from a search about one site. It needn't be the lowest there, nor its charge the stable one. The cell has one defect for about 100 O, and a uniform background cancels any charge. Its O are matched to the perfect film's by the least movement, which also names any vacant site, and a distance from the defect is from the nearest of that site and its H. r²SCAN and LAK are meta-GGAs, and HSE06 is a screened hybrid. A hyperfine coupling, as ESR or ENDOR sees it, is between the cell's one unpaired electron and a nucleus, with the atoms at rest, scalar relativity and no spin–orbit coupling. It has an isotropic (Fermi contact) part and a dipolar one, and its principal values include both. The core's polarisation is included for O, and left out for the metals. The nuclear g-factors are 5.586 for ¹H, −0.758 for ¹⁷O, 1.231 for ¹¹⁵In, 1.344 for ⁶⁹Ga and 0.350 for ⁶⁷Zn, from PySCF's table. An atom's spin is that within its own sphere, so the atoms' spins add up to less than one, and H's small sphere holds only about 37% of a neutral H atom's. The spread is the share of the atoms over which the spin lies, by the participation ratio of their spins' sizes. The pattern's standard deviation is that in field of all the ESR lines together, resolved splittings included, from the couplings of all the cell's In, Ga and H, taken as those isotopes, over all directions, at a g of 2 and in a much greater field. It isn't one line's width, and where one nucleus gives most of it, ESR may see separate lines. In, Ga and Zn count as bonded to O within 2.65, 2.35 and 2.5 Å, and to H within 2.45, 2.2 and 2.25, and H to O within 1.3.", "film's_making": "The film is modelled by 8 cubic, periodic and stoichiometric cells of 180 atoms, with no surface and no hydrogen of their own. A learned potential cooled each from a melt, at 10 K/ps from 1,900 to 700 K, at no pressure. r²SCAN relaxed the cells to zero pressure, though a cube keeps a shear stress of about 1 GPa, and aged them: it put a vacancy (neutral, and +2) or a proton at each O, or a hydride beside each metal atom, relaxed, undid that and relaxed again, and kept any form that was over 0.04 eV lower with no O–O or metal–metal bond. A wider search can still find lower ones. A sputtered or ALD film isn't made so, and its structure may differ.", "known_errors": "Such a form is almost never the stable one, and many sites have none. Of about 2,100, 99% lay over the mean of the two neighbouring charges in HSE06, and a neutral H atom by 1.7 to 3.2 eV. In eight small radicals in r²SCAN, each element's largest principal values were on average within 3% of those of PySCF with all electrons. In another, whose spin lies in a p orbital of O, r²SCAN's isotropic part there was 50% too large, and HSE06's 4%. At a Zn with spin in its d shell, the core's term that is left out can exceed the isotropic coupling. In six defects' cells in r²SCAN, four k-points moved the largest isotropic coupling by at most 3%, though in three the gap closed, so a larger cell, which wasn't tried, might not hold the electron so. LAK's and HSE06's values are at r²SCAN's structure, and would differ at their own. No second code has repeated a film.", "lab_check": "Against the largest principal values at ten nuclei, of interstitial Zn in ZnSe, H in CaF₂, muonium in MgO and the radicals ZnH, GaO and InO, HSE06's median miss was 5%, with eight within 30%, which passes our bars of 15% and three quarters. r²SCAN's was 5%, and LAK's 6%. But the only Ga and In among them, in GaO and InO, were 46 and 68% too small in HSE06, 30 and 44% in r²SCAN, and 10 and 12% in LAK. We found no measured coupling of a vacancy, or in a film.", "series": "Hyperfine couplings: oxygen vacancies in amorphous Ga₂O₃", "cell": {"name": "cell 4, site 93, from a later search", "atoms_with_no_defect": "Ga72 O108", "side_Å": 12.82, "film's_density_g/cm³": 5.26}, "charge": "+1", "metals_about_the_vacant_site_in_the_perfect_film": "Ga4", "atoms_within_4_Å_of_the_defect_or_described_below,_by_their_numbers_in_this_cell,_xyz_in_Å": "the vacant site: 0.00 0.00 0.00; Ga 41: 0.86 1.30 0.55; Ga 31: 0.83 -1.63 0.99; O 113: 1.32 -1.54 -0.78; Ga 38: 0.03 -0.93 -2.01; O 94: -0.95 1.95 0.64; Ga 45: -2.07 0.94 -0.59; O 88: -0.75 -1.15 2.01; O 131: -1.61 -0.08 -2.05; O 176: 0.99 0.81 -2.32; O 110: 1.32 1.03 2.36; O 139: -3.08 -0.12 0.48; O 79: 1.87 2.70 0.09; Ga 10: -2.47 -0.40 2.21; O 134: -0.99 -2.68 -1.79; O 135: 0.06 -3.33 1.01; O 125: 2.36 -1.65 2.02; Ga 7: 2.81 0.44 -2.52; O 99: 1.08 -1.74 -3.34; Ga 16: -0.15 -3.85 -0.71; O 157: -2.81 2.48 -1.30; Ga 49: 2.22 -0.29 3.28; Ga 14: -1.17 3.57 1.62; Ga 61: 1.53 2.56 3.38", "electrons": "one more than O²⁻, OH⁻, H⁻ and H₂ need", "spin's_spread": {"r²SCAN": 0.031, "LAK": 0.03, "HSE06": 0.027}, "atom_with_the_most_spin_in_its_sphere": {"r²SCAN": "Ga 41", "LAK": "Ga 41", "HSE06": "Ga 41"}, "nuclei,_which_are_any_H_and_the_atoms_with_the_most_spin_or_contact_density": [{"nucleus": "⁶⁹Ga of atom 41", "neighbours": "O at 1.78, 1.89 and 1.92 Å; nearest metal Ga at 2.97 Å", "from_the_defect_Å": 1.65, "in_the_perfect_film": "O at 1.77, 1.85, 1.86 and 1.87 Å; nearest metal Ga at 2.90 Å", "moved_from_there_Å": 0.26, "spin_in_s,_p_and_d": {"r²SCAN": "0.140 0.123 0.002", "LAK": "0.145 0.123 0.000", "HSE06": "0.144 0.125 0.005"}, "isotropic_coupling_MHz": {"r²SCAN": 2731, "LAK": 2861, "HSE06": 2768}, "principal_values_MHz": {"r²SCAN": [2654, 2655, 2883], "LAK": [2779, 2780, 3024], "HSE06": [2689, 2690, 2925]}}, {"nucleus": "¹⁷O of atom 113", "neighbours_(and_how_many_O_each_metal_has)": "Ga at 1.85 Å (4 O), Ga at 1.88 Å (5 O), Ga at 2.12 Å (6 O)", "from_the_defect_Å": 2.18, "in_the_perfect_film": "Ga at 1.91 Å (6 O), Ga at 1.92 Å (6 O), Ga at 1.93 Å (5 O)", "moved_from_there_Å": 0.29, "spin_in_s,_p_and_d": {"r²SCAN": "0.008 0.059 0.000", "LAK": "0.008 0.064 0.000", "HSE06": "0.008 0.055 0.000"}, "isotropic_coupling_MHz": {"r²SCAN": -72.5, "LAK": -74.6, "HSE06": -72.4}, "principal_values_MHz": {"r²SCAN": [-60.0, -60.6, -96.8], "LAK": [-62.2, -62.9, -98.6], "HSE06": [-60.1, -60.9, -96.1]}}, {"nucleus": "¹⁷O of atom 79", "neighbours_(and_how_many_O_each_metal_has)": "Ga at 1.77 Å (4 O), Ga at 1.78 Å (3 O)", "from_the_defect_Å": 3.28, "in_the_perfect_film": "Ga at 1.77 Å (4 O), Ga at 1.78 Å (4 O)", "moved_from_there_Å": 0.21, "spin_in_s,_p_and_d": {"r²SCAN": "0.003 0.048 0.000", "LAK": "0.003 0.050 0.000", "HSE06": "0.003 0.046 0.000"}, "isotropic_coupling_MHz": {"r²SCAN": -26.9, "LAK": -29.0, "HSE06": -25.3}, "principal_values_MHz": {"r²SCAN": [-16.3, -17.3, -47.1], "LAK": [-18.8, -19.6, -48.4], "HSE06": [-15.0, -16.0, -44.8]}}, {"nucleus": "⁶⁹Ga of atom 31", "neighbours": "O at 1.84, 1.85, 1.86 and 1.95 Å; nearest metal Ga at 2.95 Å", "from_the_defect_Å": 2.09, "in_the_perfect_film": "O at 1.86, 1.86, 1.93, 1.94 and 2.08 Å; nearest metal Ga at 2.92 Å", "moved_from_there_Å": 0.16, "spin_in_s,_p_and_d": {"r²SCAN": "0.006 0.009 0.008", "LAK": "0.004 0.007 0.008", "HSE06": "0.006 0.011 0.009"}, "isotropic_coupling_MHz": {"r²SCAN": 121, "LAK": 91, "HSE06": 117}, "principal_values_MHz": {"r²SCAN": [109, 111, 144], "LAK": [78, 79, 115], "HSE06": [104, 106, 140]}}, {"nucleus": "⁶⁹Ga of atom 14", "neighbours": "O at 1.84, 1.85, 1.87 and 1.91 Å; nearest metal Ga at 3.20 Å", "from_the_defect_Å": 4.09, "in_the_perfect_film": "O at 1.83, 1.83, 1.84 and 1.87 Å; nearest metal Ga at 3.13 Å", "moved_from_there_Å": 0.2, "spin_in_s,_p_and_d": {"r²SCAN": "0.007 0.005 0.001", "LAK": "0.006 0.005 0.001", "HSE06": "0.006 0.005 0.001"}, "isotropic_coupling_MHz": {"r²SCAN": 142, "LAK": 126, "HSE06": 123}, "principal_values_MHz": {"r²SCAN": [138, 139, 150], "LAK": [122, 122, 135], "HSE06": [119, 119, 130]}}, {"nucleus": "⁶⁹Ga of atom 61", "neighbours": "O at 1.82, 1.84, 1.87 and 1.88 Å; nearest metal Ga at 2.91 Å", "from_the_defect_Å": 4.51, "in_the_perfect_film": "O at 1.82, 1.85, 1.87 and 1.88 Å; nearest metal Ga at 2.93 Å", "moved_from_there_Å": 0.09, "spin_in_s,_p_and_d": {"r²SCAN": "0.003 0.004 0.002", "LAK": "0.003 0.004 0.002", "HSE06": "0.003 0.004 0.001"}, "isotropic_coupling_MHz": {"r²SCAN": 64.9, "LAK": 59.0, "HSE06": 56.0}, "principal_values_MHz": {"r²SCAN": [61.6, 61.8, 71.3], "LAK": [55.5, 55.8, 65.7], "HSE06": [52.8, 53.0, 62.3]}}], "ESR_pattern's_standard_deviation_mT": {"whole": {"r²SCAN": 109.5, "LAK": 114.6, "HSE06": 110.9}, "without_the_nucleus_that_adds_most": {"r²SCAN": 8.7, "LAK": 7.4, "HSE06": 7.8}}, "run_times": ["r²SCAN single point with spin, and hyperfine couplings, in VASP (179 atoms): 2,148 s on 16 vCPUs (AMD EPYC).", "LAK single point with spin, and hyperfine couplings, in VASP (179 atoms): 2,252 s on 16 vCPUs (AMD EPYC).", "HSE06 single point with spin, and hyperfine couplings, in VASP (179 atoms): 2,311 s on 32 vCPUs (Intel Xeon)."]}